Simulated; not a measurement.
{"material": "Sn(100) on SnO₂(101) (rutile structure)", "family": "metal films on oxides and halides", "design": {"metal": "Sn(100)", "substrate": "SnO2(101)"}, "interface": "Sn(100) on SnO₂(101) (rutile structure)", "metal_structure": "β-tin", "model": "A clean film on a clean face, at 0 K. It is strained to a common cell with at least six of its atoms to a layer, and never to a smaller one or a multiple of that, even where the two lattices match, so it usually meets the face at many different sites. The work of adhesion is the work to part them, or twice the metal's surface energy if that is less. The contact angle follows from it by the Young–Dupré equation.", "method": "r²SCAN+rVV10 with PAW at 450 eV, in the DFT code. The learned potential PET-MAD searched for the face's reconstruction and the film's placing, and DFT relaxed the lowest that it found, with the ceramic's lower half held and the film's outer layers rigid. There is no dipole correction. Each material's crystal and surface energy, and an insulator's band edges, were calculated once beforehand, and aren't among this design's timed runs.", "check_against_measurements": {"summary": "The work of adhesion was compared with published wetting, mostly read at second hand (Harding 1970, Ogino 1973, Li 1992, Gladkikh 2015, and others). Nearly all is of liquid drops, whose works were divided by 0.78, the median ratio of the liquids' measured tensions to the calculated surface energies. On 46 pairs, changes were 0.73 J/m² off, against 0.84 for predicting none, but changes of substrate alone were no better than predicting none, and Fe, Co and Ni on silica came out about 1 J/m² too low. So the least change is supported only for a change of metal. A single contact angle, fitted to all pairs, does better, at 0.60. Pairs that reacted in the laboratory were left out, though some are allowed here, such as Ti on MgO. The angle was not scored, and the height and the barrier are unchecked. Three pairs that were found later, on Y₂O₃ and BaTiO₃, were missed by 0.4 to 0.6 J/m², and leave those figures nearly as they are. Only 16 of the listed crystals were compared, so the rest are unchecked, as are films of Sb, Bi and compounds.", "properties": {"work of adhesion": {"bar": "missed, with an error in a change of 0.73 J/m² where at most 0.45 was allowed, and 73% of signs right where 80% were needed", "least_change_taken_as_resolved": "0.8 J/m²"}}, "failed": {"a work of adhesion's change between two substrates": "an error in a change of 0.68 J/m², against a bar of 0.45 and 0.60 for predicting no change"}}, "warnings": ["A barrier below about 1 eV may be no barrier at all, since r²SCAN's Fermi level stops near its own conduction edge, which lies up to 0.8 eV below HSE06's."], "caution": "Some of these results are doubtful; see the notes after them.", "work_of_adhesion_J_per_m2": 1.19, "work_to_part_J_per_m2": 1.28, "work_to_part_before_sides_relax_J_per_m2": 2.01, "work_to_part_by_PET_MAD_J_per_m2": 0.99, "contact_angle_degrees": 0, "metal_surface_energy_J_per_m2": 0.59, "ceramic_surface_energy_mean_of_both_faces_J_per_m2": 1.94, "first_layer_above_highest_ceramic_atom_angstrom": 2.09, "first_layer_to_nearest_ceramic_atom": {"Sn–O": {"least_angstrom": 2.18, "mean_angstrom": 2.59}, "Sn–Sn": {"least_angstrom": 3.02, "mean_angstrom": 3.35}}, "in_the_top_angstrom_of_a_cell_of_the_bare_face": "2 O and 2 Sn", "area_angstrom2": 54.3, "film_principal_strains": [0.0028, -0.0246], "angle_as_laid_between_film_shortest_in_plane_bond_and_face_shortest_repeat_degrees": 74.5, "k_mesh": [5, 3, 1], "electron_barrier_with_HSE06_edges_eV": -0.24, "ceramic_HSE06_gap_on_its_mesh_eV": 2.92, "barrier_range_over_the_middle_atoms_eV": 0.34, "barrier_definition": "The bulk's HSE06 conduction edge, lined up on the electrostatic potential at the slab's middle atoms, less the slab's r²SCAN+rVV10 Fermi level. The range is the span of those atoms' line-ups. That span is between single sites of a thin, relaxed slab, and isn't the mean's error. In 173 test designs the innermost atoms alone moved the mean by at most about 0.25 eV.", "bulk_HSE06_and_r2SCAN_edges_seconds_on_16_CPUs": 33, "structure_relaxed_by_PET_MAD": {"cell_angstrom": [[-5.723, 0.0, 0.0], [0.0, -9.492, 0.0], [0.0, 0.0, 31.803]], "elements": ["O", "O", "O", "O", "Sn", "Sn", "Sn", "Sn", "O", "O", "O", "O", "O", "O", "O", "O", "Sn", "Sn", "Sn", "Sn", "O", "O", "O", "O", "O", "O", "O", "O", "Sn", "Sn", "Sn", "Sn", "O", "O", "O", "O", "O", "O", "O", "O", "Sn", "Sn", "Sn", "Sn", "O", "O", "O", "O", "Sn", "Sn", "Sn", "Sn", "Sn", "Sn", "Sn", "Sn", "Sn", "Sn", "Sn", "Sn", "Sn", "Sn", "Sn", "Sn", "Sn", "Sn", "Sn", "Sn", "Sn", "Sn", "Sn", "Sn"], "positions_angstrom": [[-4.739, -1.494, 5.5], [-4.739, -6.24, 5.5], [-1.878, -0.881, 5.5], [-1.878, -5.627, 5.5], [-0.64, -2.191, 6.372], [-0.64, -6.936, 6.372], [-3.501, -4.93, 6.372], [-3.501, -0.184, 6.372], [-2.35, -3.282, 7.063], [-2.35, -8.028, 7.063], [-5.211, -3.838, 7.063], [-5.211, -8.584, 7.063], [-0.832, -1.454, 8.25], [-0.832, -6.2, 8.25], [-3.694, -0.92, 8.251], [-3.694, -5.666, 8.251], [-2.504, -2.419, 8.975], [-2.504, -7.165, 8.975], [-5.366, -4.701, 8.975], [-5.366, -9.447, 8.975], [-1.295, -3.824, 9.797], [-1.295, -8.57, 9.797], [-4.156, -3.295, 9.797], [-4.156, -8.041, 9.797], [-5.495, -0.887, 10.86], [-5.435, -5.621, 10.863], [-2.634, -1.483, 10.858], [-2.573, -6.243, 10.863], [-4.328, -2.332, 11.651], [-4.255, -7.129, 11.616], [-1.393, -4.734, 11.616], [-1.467, -0.038, 11.652], [-0.223, -3.287, 12.551], [-0.225, -8.052, 12.373], [-3.085, -3.808, 12.371], [-3.084, -8.576, 12.552], [-4.362, -1.514, 13.592], [-4.434, -6.245, 13.487], [-1.5, -0.857, 13.592], [-1.573, -5.614, 13.488], [-0.372, -2.402, 14.444], [-0.458, -7.17, 14.145], [-3.32, -4.688, 14.142], [-3.234, -9.46, 14.444], [-2.112, -3.474, 15.227], [-2.093, -7.686, 15.182], [-4.951, -4.167, 15.182], [-4.973, -8.388, 15.228], [-8.428, -10.195, 17.287], [-7.993, -13.312, 17.352], [-7.987, -16.526, 17.234], [-5.566, -11.168, 17.292], [-5.129, -14.332, 17.228], [-5.128, -17.539, 17.353], [-5.396, -8.579, 20.481], [-5.411, -11.721, 20.317], [-5.326, -14.89, 20.422], [-8.269, -9.629, 20.319], [-8.258, -12.771, 20.481], [-8.186, -15.951, 20.423], [-8.235, -10.282, 23.369], [-8.235, -13.446, 23.369], [-8.235, -16.61, 23.369], [-5.374, -11.074, 23.369], [-5.374, -14.237, 23.369], [-5.374, -17.401, 23.369], [-5.374, -8.7, 26.303], [-5.374, -11.864, 26.303], [-5.374, -15.028, 26.303], [-8.235, -9.492, 26.303], [-8.235, -12.656, 26.303], [-8.235, -15.819, 26.303]]}, "structure_relaxed_by_DFT": {"cell_angstrom": [[-5.723, 0.0, 0.0], [0.0, -9.492, 0.0], [0.0, 0.0, 31.803]], "elements": ["O", "O", "O", "O", "Sn", "Sn", "Sn", "Sn", "O", "O", "O", "O", "O", "O", "O", "O", "Sn", "Sn", "Sn", "Sn", "O", "O", "O", "O", "O", "O", "O", "O", "Sn", "Sn", "Sn", "Sn", "O", "O", "O", "O", "O", "O", "O", "O", "Sn", "Sn", "Sn", "Sn", "O", "O", "O", "O", "Sn", "Sn", "Sn", "Sn", "Sn", "Sn", "Sn", "Sn", "Sn", "Sn", "Sn", "Sn", "Sn", "Sn", "Sn", "Sn", "Sn", "Sn", "Sn", "Sn", "Sn", "Sn", "Sn", "Sn"], "positions_angstrom": [[-4.739, -1.494, 5.5], [-4.739, -6.24, 5.5], [-1.878, -0.881, 5.5], [-1.878, -5.627, 5.5], [-0.64, -2.191, 6.372], [-0.64, -6.936, 6.372], [-3.501, -4.93, 6.372], [-3.501, -0.184, 6.372], [-2.35, -3.282, 7.063], [-2.35, -8.028, 7.063], [-5.211, -3.838, 7.063], [-5.211, -8.584, 7.063], [-0.832, -1.454, 8.25], [-0.832, -6.2, 8.25], [-3.694, -0.92, 8.251], [-3.694, -5.666, 8.251], [-2.504, -2.419, 8.975], [-2.504, -7.165, 8.975], [-5.366, -4.701, 8.975], [-5.366, -9.447, 8.975], [-1.295, -3.824, 9.797], [-1.295, -8.57, 9.797], [-4.156, -3.295, 9.797], [-4.156, -8.041, 9.797], [-5.487, -0.892, 10.843], [-5.438, -5.633, 10.843], [-2.626, -1.481, 10.843], [-2.578, -6.232, 10.843], [-4.317, -2.329, 11.662], [-4.249, -7.129, 11.624], [-1.388, -4.736, 11.623], [-1.455, -0.044, 11.662], [-0.233, -3.273, 12.524], [-0.236, -8.043, 12.372], [-3.096, -3.822, 12.372], [-3.094, -8.592, 12.525], [-4.357, -1.505, 13.576], [-4.425, -6.243, 13.475], [-1.496, -0.867, 13.577], [-1.563, -5.622, 13.475], [-0.359, -2.405, 14.442], [-0.441, -7.164, 14.153], [-3.301, -4.701, 14.153], [-3.22, -9.459, 14.443], [-2.099, -3.452, 15.195], [-2.106, -7.71, 15.131], [-4.966, -4.154, 15.13], [-4.961, -8.414, 15.195], [-8.419, -10.254, 17.304], [-7.984, -13.352, 17.33], [-7.986, -16.585, 17.232], [-5.557, -11.104, 17.305], [-5.122, -14.262, 17.231], [-5.125, -17.496, 17.329], [-5.378, -8.662, 20.419], [-5.386, -11.837, 20.237], [-5.322, -14.987, 20.341], [-8.246, -9.513, 20.232], [-8.242, -12.691, 20.419], [-8.184, -15.857, 20.343], [-8.232, -10.282, 23.314], [-8.232, -13.446, 23.314], [-8.232, -16.61, 23.314], [-5.371, -11.073, 23.314], [-5.371, -14.237, 23.314], [-5.371, -17.401, 23.314], [-5.371, -8.7, 26.247], [-5.371, -11.864, 26.247], [-5.371, -15.028, 26.247], [-8.232, -9.491, 26.247], [-8.232, -12.655, 26.247], [-8.232, -15.819, 26.247]]}, "work_of_adhesion_is_capped": "The calculated work to part is larger than the metal's own work of cohesion, so the work of adhesion is the latter. The work to part is the interface's, and a margin of under about 0.1 J/m² doesn't settle which would break first.", "notes_on_the_results": {"known_limit": "The size of a negative barrier is unsure. Such a value says only that this method finds no barrier, with r²SCAN+rVV10's Fermi level above even HSE06's bulk conduction edge. Electrons can then enter the ceramic and bend its bands over 1 to 3 nm, so the value depends on the depth at which it's read, which here is the middle of a thin slab. On TiO₂ and titanates, and less so on NaTaO₃ and WO₃, a negative value may come more from the line-up than from bending, as it depends on which atoms place the edge. Which atoms place the edge correctly wasn't established."}, "run_times": ["search of a film's placings with PET-MAD (72 atoms): 59 s on 16 vCPUs (AMD EPYC).", "r²SCAN+rVV10 relaxation of a slab, 5 runs (24 to 72 atoms): 47 to 338 s each on 16 vCPUs (AMD EPYC, Intel Xeon).", "r²SCAN+rVV10 levels of a slab (72 atoms): 77 s on 16 vCPUs (AMD EPYC)."]}